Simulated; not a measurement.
{"material": "amorphous Fe₅₆Co₂₀B₁₆Ta₈", "nominal_atomic_percent": {"B": 16.0, "Co": 20.0, "Fe": 56.0, "Ta": 8.0}, "how_its_cells_were_made": "The learned potential PET-OMat-S 1.0 cooled 4 melts of about 100 atoms (starting temperature 3100 to 3900 K) at 85 to 110 K/ps, with its pressure corrected to DFT's, to 45% of their starting temperature, and then to 300 K in a few ps. VASP, in r²SCAN at one k-point, with collinear spin from a ferromagnetic start, then relaxed each glass's atoms and volume at 0 K. So fast a quench leaves more disorder than a real glass has, and the composition may really crystallise or unmix.", "cell": "Number 1 of 4. One cell's values scatter about the glass's.", "atoms_in_the_cell": {"B": 16, "Co": 20, "Fe": 56, "Ta": 8}, "structure": {"method": "A learned potential's quench, relaxed in r²SCAN by VASP.", "cubic_cell_side_angstrom": 10.371, "positions_angstrom": {"B": [[1.97, 3.27, 7.86], [0.51, 7.47, 8.68], [7.78, 9.85, 0.04], [2.58, 6.86, 6.03], [7.9, 2.31, 1.62], [4.18, 8.4, 2.14], [2.91, 3.99, 2.97], [0.1, 4.24, 0.65], [3.35, 6.35, 10.26], [4.25, 0.93, 8.86], [7.06, 5.33, 10.09], [1.32, 1.27, 10.11], [6.93, 7.99, 7.56], [1.16, 7.09, 2.25], [3.85, 9.53, 8.8], [3.55, 0.09, 5.01]], "Co": [[9.96, 2.07, 1.08], [9.67, 8.53, 10.08], [3.48, 8.65, 6.78], [9.76, 10.05, 6.89], [8.6, 4.76, 6.91], [2.26, 8.91, 2.43], [5.86, 9.05, 1.37], [7.33, 5.9, 1.73], [4.01, 6.0, 4.68], [9.16, 9.89, 4.21], [1.12, 8.26, 6.85], [6.95, 10.16, 3.45], [6.17, 1.06, 1.44], [8.83, 1.69, 3.4], [8.51, 3.82, 0.16], [8.02, 8.38, 1.87], [9.04, 7.7, 7.68], [6.18, 1.46, 7.89], [9.9, 5.31, 4.75], [3.53, 8.37, 0.15]], "Fe": [[8.69, 3.28, 5.1], [9.8, 0.51, 9.49], [5.09, 4.92, 2.82], [7.58, 0.95, 5.73], [5.77, 10.13, 9.75], [1.7, 5.02, 9.61], [6.9, 5.99, 8.06], [3.49, 8.27, 4.42], [7.6, 1.59, 10.01], [2.86, 2.63, 9.58], [4.98, 1.48, 5.45], [2.9, 4.91, 7.03], [1.79, 2.86, 1.38], [6.56, 3.17, 6.25], [0.71, 3.05, 3.78], [1.95, 4.85, 4.81], [1.15, 5.07, 2.32], [8.78, 0.16, 1.64], [5.29, 5.04, 6.67], [4.3, 2.57, 2.13], [3.57, 4.5, 0.91], [8.6, 6.87, 3.56], [0.59, 6.06, 6.79], [4.96, 7.48, 8.73], [4.61, 4.96, 9.16], [4.53, 10.34, 3.08], [9.7, 6.4, 1.18], [4.27, 3.64, 4.8], [1.35, 7.08, 4.25], [1.65, 9.47, 8.8], [7.88, 9.94, 8.27], [10.25, 8.6, 2.62], [10.25, 1.48, 5.38], [0.4, 2.99, 9.35], [1.4, 7.34, 0.26], [9.81, 7.95, 5.3], [3.18, 6.55, 2.28], [2.4, 2.41, 5.88], [2.63, 7.0, 8.33], [1.03, 1.31, 7.69], [5.14, 2.35, 10.01], [5.24, 6.59, 0.85], [7.73, 6.63, 5.86], [6.89, 4.97, 4.45], [3.37, 0.53, 7.11], [0.95, 9.91, 0.78], [6.29, 3.82, 1.01], [6.74, 3.73, 8.71], [5.4, 7.36, 6.18], [2.75, 1.62, 3.59], [5.42, 9.56, 5.18], [0.41, 3.65, 6.58], [4.29, 2.87, 7.57], [7.63, 8.95, 5.79], [0.66, 0.73, 2.82], [5.61, 9.64, 7.45]], "Ta": [[1.39, 9.86, 4.95], [8.94, 4.19, 2.6], [3.41, 0.46, 0.74], [6.48, 2.52, 3.56], [9.42, 5.52, 9.11], [7.35, 7.66, 9.91], [8.8, 2.27, 7.73], [5.96, 7.56, 3.53]]}}, "density": {"method": "The volume that VASP's r²SCAN gave after the learned potential's quench.", "known_error": "Against 31 measured amorphous metals it was 3% high on average, and its root-mean-square error in a change was 9%.", "g_per_cm3": 8.82}}